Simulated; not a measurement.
{"formula": "Ba8In2Sn", "space_group": "Immm", "property": "a calculation that gave no result", "of": {"calculation": "the spins' linear response", "settings": {"transition": "Curie", "functional": "r2SCAN"}}, "method": {"name": "the spins' linear response, for the crystal as relaxed in r²SCAN", "program": "dft"}, "caution": "The crystal's structure or ground state is in some doubt; see the notes after the results.", "structure": {"cell": {"a": 5.855, "b": 9.555, "c": 17.477}, "sites": [["Ba", "4g", 0, 0.3143, 0], ["Ba", "4i", 0, 0, 0.1435], ["Ba", "8l", 0, 0.2216, 0.3434], ["In", "4j", 0.5, 0, 0.3093], ["Sn", "2b", 0, 0.5, 0.5]], "relaxed_in": "r²SCAN", "starting_structure": "a calculated one from the Alexandria database"}, "ground_state": {"method": "r²SCAN", "program": "dft", "energy_above_hull_meV_per_atom": 71, "magnetic_order": "ferromagnetic", "kind_of_order_is_decided_in_this_method": false}, "notes_on_the_results": {"notes": ["The calculation in r²SCAN gave no ordering temperature. The response couldn't be completed, as happens where a moment dies on the finer mesh or the state is unstable, so there are no values.", "The remaining notes are on the crystal's structure and ground state.", "Another structure of this formula, one from Alexandria in space group C2/m, lies 48 meV per atom below the crystal.", "The magnetic order is undecided, since a rougher run with opposed spins, which are slight within the atomic spheres, ended near or below parallel spins and wasn't followed up. DFT often gives a metal weak moments that the real one lacks, so this one's may not be real."]}, "run_times": {"this_calculation": ["r²SCAN single point (11 atoms, 45 k-points, spin-polarised, light settings): 30 s on 4 vCPUs (Intel Xeon).", "r²SCAN single point with exchange couplings, stopped by an error (11 atoms, 243 k-points, spin-polarised): 9.2 min on 16 vCPUs (Intel Xeon).", "Together these used 2.5 vCPU-hours."]}}